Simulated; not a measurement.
{"defect": "interstitial O", "place": "0.2 Å into the amorphous Al₂O₃ from interface 2, the N face, (000-1), of Al₀.₂₅Ga₀.₇₅N under Al₂O₃", "stack": "Al₂O₃ on Al₀.₂₅Ga₀.₇₅N(0001)", "series": ["interstitial O in a stack of Al₂O₃ on Al₀.₂₅Ga₀.₇₅N(0001), by its depth at interface 2, the N face, (000-1), of Al₀.₂₅Ga₀.₇₅N under Al₂O₃"], "model": "The clean cell has 285 atoms and is 11.5 × 11.5 Å in the plane. It repeats 13 Å of Al₀.₂₅Ga₀.₇₅N and 11 Å of amorphous Al₂O₃, with no vacuum. The cell is a periodic stack of 13 Å of Al₀.₂₅Ga₀.₇₅N(0001), at GaN's r²SCAN lattice in the plane, and 11 Å of amorphous Al₂O₃, of about 3.2 g/cm³. The alloy's Al atoms lie at random, while its band edges are those of an ordered crystal. The channel's two faces have 12 N–Al, 10 Ga–O, 4 Al–O, 3 N–H and 1 Ga–H bonds. The film has just enough oxygen to close every shell. The learned potentials NEP89 and PET-MAD melted the film and cooled it over about 110 ps, with restraints that kept the faces' chosen bonds, the layers and a small dipole, and hindered its crystallising. It was chosen from several such quenches for a clean gap and a weak field in the channel, in r²SCAN, as Al₂O₃ on GaN(0001), whose elements were then changed. r²SCAN made and undid 24 defects in it, to let it settle, and relaxed its atoms and its period. A real interface has many local structures, and this is only one model. The disorder of so small a cell leaves a built-in field of about 0.6 V/nm in the film, in HSE06, which shifts its levels with depth. The Al₂O₃ has partly ordered, following the crystal, with its O in five planes, so it is no true glass, though its band edges are taken as the glass's.", "method": "Plane-wave PAW DFT in our DFT code, with waves that fade out about a cutoff of 510 eV and end at 561, the one k-point (¼, ¼, ¼) and 0.01 eV of Gaussian smearing. The meta-GGA r²SCAN and the screened hybrid HSE06 each relaxed all the atoms, at a fixed lattice. The learned potential PET-MAD, which knows no charge, relaxed 122 starts near this site and proposed 32 forms. Rough neutral single points, and then the relaxed states' orbitals, suggested which charges could be stable with the Fermi level between about -0.9 and 4.6 eV on HSE06's scale below. No charge past ±4 was tried, nor past ±2 in a cell that differs from the clean one only by an O atom or an added H. r²SCAN relaxed the likeliest forms, and some that were built by rule, with the charge +2, +1, 0, −1 or −2. In each charge that it held, it also relaxed any new form among the lowest two that another learned potential found from those forms and 32 or more distortions. That search had two rounds, whose starts and forms are counted together, repeats included. The second had more and other distortions, and handed up to twice as many forms to r²SCAN. HSE06 relaxed the lowest of them and further starts, with the charge +2, +1, 0, −1 or −2. Each charge's lowest state was then solved again, in every functional, with a free spin and a search for lower electronic states. A charge counts only if it stays at the defect. Its periodic images are removed by this study's own solution of Komsa and Pasquarello's model, with a Gaussian charge and a fitted dipole between layers of calculated permittivity, lined up at the far atoms. As a check, HSE06 relaxed each state again in a cell of twice the area, without that search. A layer's band edges are calculated apart, in the same functional on a k-mesh, and lined up by the potential at its inner atoms. They are the bulk material's, and lack a thin layer's confinement, though a monolayer's are those of the lone sheet. A crystal's have r²SCAN's shift from spin–orbit coupling, which nothing else has, and a glass's lie in the tails of its bands. No energy has vibrations or temperature.", "known_errors": "Against 10 measured levels of dangling bonds at Si and SiC under SiO₂, HSE06 was 0.58 eV off on average (28% of the gap). That failed our check, as it did no better between like cases than predicting no change. On Si its +1/0 levels were on average 0.31 eV too low (28%), and its 0/−1 levels 0.13 eV too high (12%). On SiC those of a C adatom over a second-layer C, which may not be the measured centre, were 2.01 eV too high (62%). On the hollow site, which was tried afterwards, its +1/0 level was 0.43 eV too low (13%), and its 0/−1 level 0.92 eV too high (28%). Against 46 measured levels of main-group defects in bulk crystals, placed in the middle of such stacks' channels, HSE06 gave a value for 43, and was 0.13 eV off on average (7% of the gap). That missed our marks, but beat predicting no change between like cases. Against 24 measured levels of transition metals placed likewise, HSE06 was 0.18 eV off on average (13% of the gap). That passed our check. Against 9 measured levels in insulators, which are less surely assigned, HSE06 gave a value for 7, and was 0.54 eV off on average (8% of the insulator's calculated gap), mostly too low. That missed our marks, but beat predicting no change between like cases. Against 36 measured valence offsets at insulators, HSE06 was 0.73 eV off on average (36% of their size), mostly too low. That missed our marks, but beat predicting no change between like cases. HSE06's isotropic hyperfine couplings were a median of 22% from 9 measured ones. That missed our marks, but beat predicting no change between like cases. This stack's HSE06 barrier for holes from Al₀.₂₅Ga₀.₇₅N into amorphous Al₂O₃, at its (0001) face, is 0.77 eV (77%) under the median of 2 laboratories' measurements. This stack's HSE06 barrier for electrons from Al₀.₂₅Ga₀.₇₅N into amorphous Al₂O₃, at its (0001) face, is 0.64 eV (30%) under one laboratory's measurement. A 4×4 k-mesh moved r²SCAN's formation energies of seven defects by up to 0.03 eV (about 1%) in a stack on Si that is 12 Å wide, and a Si vacancy's by 0.18 eV (about 5%) in one of 11 Å. The search for forms had one round unless the method says two, and it can miss a lower one, above all in a glass. After one round, a harder search put some charge over 0.1 eV lower in r²SCAN in 18 of 70 random defects, by 0.55 eV on average (19% of those formation energies) and up to 1.3. After two, a third round did so in 8 of 50 others, by 0.47 eV on average (23% of those formation energies) and up to 1.0. A state with fewer than two unpaired electrons had our DFT code's light search for lower electronic states, and its standard one lowered none of 180 such states. In 139 defects, VASP's r²SCAN levels on the same structures differed by 0.02 eV on average (0.8% of the first layer's HSE06 gap).", "notes": ["In HSE06's charge +2, +1, 0 and −2 the added atom has displaced one of the stack's own, which leaves O243 or O263 as the interstitial. ", "In a cell of twice the area, charge −2 relaxed to other bonds, which is part of its change there.", "The defect may have further levels in its own layer's wider gap, since a charge whose orbital lies in the bands of Al₀.₂₅Ga₀.₇₅N can't be kept on it here.", "In charge −1 it lies 3.4 Å into the amorphous Al₂O₃ from interface 2, the N face, (000-1), of Al₀.₂₅Ga₀.₇₅N under Al₂O₃.", "In charge −2 it lies 5.2 Å into the amorphous Al₂O₃ from interface 1, the Ga face, (0001), of Al₀.₂₅Ga₀.₇₅N under Al₂O₃."], "conventions": "Edges, levels and orbitals count from each functional's own valence edge of Al₀.₂₅Ga₀.₇₅N, where that layer comes nearest to the defect. A formation energy has the Fermi level there, and exchanges atoms with O₂ molecules. Atoms keep their numbers in the clean stack. The near atoms' places count from the defect's centre, with z across the layers. Each is at its periodic image nearest that, so a bond may cross the cell's edge. An IAO charge is an atom's charge in our DFT code's intrinsic atomic orbitals. A distortion includes any shift of whole layers against each other, which so small a cell can exaggerate.", "band_edges_eV": {"HSE06": {"Al₀.₂₅Ga₀.₇₅N": {"valence": 0.0, "conduction": 3.71}, "amorphous Al₂O₃": {"valence": -0.89, "conduction": 4.55}}, "HISS": {"Al₀.₂₅Ga₀.₇₅N": {"valence": 0.0, "conduction": 4.6}, "amorphous Al₂O₃": {"valence": -1.12, "conduction": 5.38}}, "TASK": {"Al₀.₂₅Ga₀.₇₅N": {"valence": 0.0, "conduction": 3.67}, "amorphous Al₂O₃": {"valence": -0.7, "conduction": 5.42}}, "r²SCAN": {"Al₀.₂₅Ga₀.₇₅N": {"valence": 0.0, "conduction": 2.89}, "amorphous Al₂O₃": {"valence": -0.63, "conduction": 3.75}}, "G₀W₀ from HSE06, in the bulk crystal, on HSE06's scale, with no like correction to the defect's levels": {"known_error": "G₀W₀'s edges aren't shown to be better than the hybrids'. It has no vertex terms or vibrations, its gap of Si is 1.41 eV, or 26% over the 1.12 measured at room temperature, and a start from r²SCAN made seven crystals' gaps 6 to 15% narrower.", "Al₀.₂₅Ga₀.₇₅N": {"valence": -0.83, "conduction": 3.65}}}, "lowest held charges as the Fermi level rises through the gap of Al₀.₂₅Ga₀.₇₅N": {"HSE06": ["+2", "+1", "0", "−2"], "HISS": ["+2", "+1", "0", "−2"], "TASK": ["+1", "0", "−2"], "r²SCAN": ["+1", "0", "−2"]}, "charge_transition_levels": [{"charges": "+2/+1", "eV": {"HSE06": 0.35, "HISS": 0.76, "TASK": 0.0}, "against Al₀.₂₅Ga₀.₇₅N": {"in the gap": ["HSE06", "HISS", "TASK"]}, "in_HSE06": {"both_charges_can_be_the_lowest": true, "mass_weighted_distortion_angstrom_root_u": 4.8, "note": "The two charges differ in their bonds, so the distortion and any relaxation energy include that rebonding, which may have a barrier.", "from the edges of Al₀.₂₅Ga₀.₇₅N, eV": {"over_valence": 0.35, "under_conduction": 3.37}, "from the edges of amorphous Al₂O₃, eV": {"over_valence": 1.23, "under_conduction": 4.2}, "at the fixed atoms of charge +2": {"vertical_level_eV": 1.49, "relaxation_energy_eV": 1.14}, "eV in a cell of twice the area": 0.31}}, {"charges": "+1/0", "eV": {"HSE06": 0.57, "HISS": 0.77, "TASK": 0.34, "r²SCAN": 0.13}, "against Al₀.₂₅Ga₀.₇₅N": {"in the gap": ["HSE06", "HISS", "TASK", "r²SCAN"]}, "in_HSE06": {"both_charges_can_be_the_lowest": true, "mass_weighted_distortion_angstrom_root_u": 5.5, "note": "The two charges differ in their bonds, so the distortion and any relaxation energy include that rebonding, which may have a barrier.", "from the edges of Al₀.₂₅Ga₀.₇₅N, eV": {"over_valence": 0.57, "under_conduction": 3.14}, "from the edges of amorphous Al₂O₃, eV": {"over_valence": 1.46, "under_conduction": 3.98}, "at the fixed atoms of charge +1": {"vertical_level_eV": 1.97, "relaxation_energy_eV": 1.4}, "eV in a cell of twice the area": 0.55}}, {"charges": "0/−1", "eV": {"HSE06": 2.54, "HISS": 3.14, "TASK": 1.53, "r²SCAN": 1.66}, "against Al₀.₂₅Ga₀.₇₅N": {"in the gap": ["HSE06", "HISS", "TASK", "r²SCAN"]}, "in_HSE06": {"both_charges_can_be_the_lowest": false, "mass_weighted_distortion_angstrom_root_u": 13.2, "note": "The two charges differ in their bonds, so the distortion and any relaxation energy include that rebonding, which may have a barrier.", "from the edges of Al₀.₂₅Ga₀.₇₅N, eV": {"over_valence": 2.54, "under_conduction": 1.18}, "from the edges of amorphous Al₂O₃, eV": {"over_valence": 3.42, "under_conduction": 2.01}, "eV in a cell of twice the area": 2.56}}, {"charges": "0/−2", "eV": {"HSE06": 1.88, "HISS": 2.35, "TASK": 0.97, "r²SCAN": 1.17}, "against Al₀.₂₅Ga₀.₇₅N": {"in the gap": ["HSE06", "HISS", "TASK", "r²SCAN"]}, "in_HSE06": {"both_charges_can_be_the_lowest": true, "mass_weighted_distortion_angstrom_root_u": 15.1, "note": "The two charges differ in their bonds, so the distortion and any relaxation energy include that rebonding, which may have a barrier.", "from the edges of Al₀.₂₅Ga₀.₇₅N, eV": {"over_valence": 1.88, "under_conduction": 1.83}, "from the edges of amorphous Al₂O₃, eV": {"over_valence": 2.77, "under_conduction": 2.67}, "eV in a cell of twice the area": 1.9}}, {"charges": "−1/−2", "eV": {"HSE06": 1.22, "HISS": 1.56, "TASK": 0.4, "r²SCAN": 0.68}, "against Al₀.₂₅Ga₀.₇₅N": {"in the gap": ["HSE06", "HISS", "TASK", "r²SCAN"]}, "in_HSE06": {"both_charges_can_be_the_lowest": false, "mass_weighted_distortion_angstrom_root_u": 5.0, "note": "The two charges differ in their bonds, so the distortion and any relaxation energy include that rebonding, which may have a barrier.", "from the edges of Al₀.₂₅Ga₀.₇₅N, eV": {"over_valence": 1.22, "under_conduction": 2.49}, "from the edges of amorphous Al₂O₃, eV": {"over_valence": 2.11, "under_conduction": 3.33}, "at the fixed atoms of charge −1": {"vertical_level_eV": 3.82, "relaxation_energy_eV": 2.59}, "eV in a cell of twice the area": 1.23}}], "U = E(q+1) + E(q−1) − 2E(q), in eV, by q": {"+1": {"HSE06": 0.22, "HISS": 0.01, "TASK": 0.34}, "0": {"HSE06": 1.97, "HISS": 2.36, "TASK": 1.19, "r²SCAN": 1.53}, "−1": {"HSE06": -1.31, "HISS": -1.58, "TASK": -1.13, "r²SCAN": -0.98}}, "charge_states": [{"charge": "+2", "formation_energy_eV": {"HSE06": -1.04, "HISS": -1.95}, "in_HSE06": {"net_spin_moment_mu_B": 2, "atoms": [{"atom": "O286", "bonds_angstrom": {"Al223": 1.835, "Al202": 1.87, "Al188": 1.884}, "bond_angles_degrees": [114.5, 119.9, 125.6], "iao_charge": -0.88}, {"atom": "N7", "bonds_angstrom": {"O243": 1.234, "Ga21": 2.043, "Ga25": 2.066}, "bond_angles_degrees": [110.1, 118.6, 130.6], "iao_charge": -0.08, "iao_charge_in_the_clean_stack": -0.92}, {"atom": "O243", "bonds_angstrom": {"N7": 1.234, "Al20": 1.861}, "bond_angles_degrees": [120.1], "iao_charge": -0.2, "iao_charge_in_the_clean_stack": -0.87}, {"atom": "Al20", "bonds_angstrom": {"N2": 1.851, "N6": 1.858, "O243": 1.861, "N35": 1.861}, "bond_angles_degrees": [93.1, 94.0, 109.3, 112.5, 121.0, 121.3], "iao_charge": 1.14, "iao_charge_in_the_clean_stack": 1.07}, {"atom": "Al202", "bonds_angstrom": {"O219": 1.71, "O265": 1.753, "O286": 1.87, "O198": 1.884}, "bond_angles_degrees": [96.0, 96.8, 99.4, 117.3, 120.3, 124.6], "iao_charge": 1.31, "iao_charge_in_the_clean_stack": 1.25}, {"atom": "Al188", "bonds_angstrom": {"O249": 1.822, "O254": 1.832, "O286": 1.884, "N2": 2.02, "O221": 2.069}, "iao_charge": 1.26, "iao_charge_in_the_clean_stack": 1.25}, {"atom": "Al223", "bonds_angstrom": {"O245": 1.77, "O190": 1.776, "O286": 1.835, "N3": 1.912}, "bond_angles_degrees": [99.8, 103.6, 104.4, 110.0, 111.2, 126.6], "iao_charge": 1.28, "iao_charge_in_the_clean_stack": 1.27}], "new_bonds_angstrom": {"N7–O243": 1.23, "Al20–O243": 1.86, "Al188–O286": 1.88, "Al202–O286": 1.87, "Al223–O286": 1.84}, "broken_bonds_angstrom": {"N7–Al20": 2.7, "N7–Al202": 2.99, "Al188–O243": 3.21, "Al202–O243": 2.56, "Al223–O243": 3.69}, "largest_move_of_a_host_atom_angstrom": {"within 5 Å": 2.65, "beyond": 0.43}, "hirshfeld_spins": {"N7": 0.93, "O243": 0.59}, "hyperfine_couplings_MHz": [{"atom": "O243", "isotope": "O-17", "isotropic": -35.7, "principal_values": [-82.2, -46.1, 21.2]}, {"atom": "Ga25", "isotope": "Ga-69", "isotropic": -67.6, "principal_values": [-78.8, -78.1, -46.0]}, {"atom": "Ga21", "isotope": "Ga-69", "isotropic": -47.8, "principal_values": [-59.0, -58.7, -25.6]}, {"atom": "N7", "isotope": "N-14", "isotropic": 20.6, "principal_values": [-10.8, 24.6, 48.1]}], "localised_orbitals": [{"eV": 0.97, "spin": "down", "filling": 0.0, "share_on_the_near_atoms": 0.68, "largest_shares": {"O243": 0.32, "N7": 0.32, "Ga21": 0.06, "Ga25": 0.05}}, {"eV": 2.14, "spin": "down", "filling": 0.0, "share_on_the_near_atoms": 0.83, "largest_shares": {"N7": 0.57, "O243": 0.21}}], "included_correction_for_periodic_images_eV": 0.39, "near_atoms_angstrom": {"O286": [0.72, 0.19, 0.47], "Al223": [-0.53, 1.5, 0.76], "Al188": [0.41, -1.66, 0.56], "O221": [0.6, -1.49, -1.49], "Al173": [0.28, 0.12, -2.34], "O172": [-0.7, 1.52, -1.74], "Al202": [2.42, 0.83, 0.0], "O254": [-1.2, -2.38, 0.07], "O190": [-2.23, 1.46, 0.28], "O265": [2.0, 1.24, -1.66], "O245": [0.27, 2.97, 0.19], "N2": [0.32, -1.67, 2.58], "N3": [-0.58, 1.48, 2.68], "Al248": [-1.3, -2.16, -1.84], "Al192": [-2.54, 1.31, -1.62], "O263": [-1.29, -0.74, -2.97], "O249": [1.64, -2.97, 0.23], "O243": [2.42, 0.02, 2.42], "O219": [3.88, -0.02, 0.25], "O198": [2.97, 2.55, 0.52], "N7": [2.6, 1.11, 2.97], "Al20": [1.95, -1.47, 3.43], "Ga21": [0.97, 2.22, 3.49], "N6": [3.44, -2.46, 2.91], "N35": [2.04, -1.15, 5.26], "Ga25": [4.6, 1.34, 3.44]}}, "change of HSE06's formation energy in a cell of twice the area, eV": 0.05}, {"charge": "+1", "formation_energy_eV": {"HSE06": -0.69, "HISS": -1.19, "r²SCAN": -0.31}, "in_HSE06": {"net_spin_moment_mu_B": 1, "atoms": [{"atom": "O286", "bonds_angstrom": {"Al223": 1.801, "Al188": 1.85, "Al202": 2.009}, "bond_angles_degrees": [111.6, 115.4, 130.2], "iao_charge": -0.87}, {"atom": "O243", "bonds_angstrom": {"N7": 1.336, "Al202": 1.877}, "bond_angles_degrees": [136.2], "iao_charge": -0.29, "iao_charge_in_the_clean_stack": -0.87}, {"atom": "N7", "bonds_angstrom": {"O243": 1.336, "Al20": 1.933, "Ga21": 2.017, "Ga25": 2.087}, "bond_angles_degrees": [80.3, 106.8, 111.9, 116.1, 118.1, 119.2], "iao_charge": -0.43, "iao_charge_in_the_clean_stack": -0.92}, {"atom": "Al202", "bonds_angstrom": {"O219": 1.74, "O265": 1.783, "O243": 1.877, "O198": 1.892, "O286": 2.009}, "iao_charge": 1.3, "iao_charge_in_the_clean_stack": 1.25}, {"atom": "Al188", "bonds_angstrom": {"O254": 1.831, "O249": 1.834, "O286": 1.85, "N2": 2.016, "O221": 2.135}, "iao_charge": 1.25, "iao_charge_in_the_clean_stack": 1.25}, {"atom": "Al223", "bonds_angstrom": {"O190": 1.77, "O245": 1.779, "O286": 1.801, "N3": 1.907}, "bond_angles_degrees": [103.6, 104.9, 106.0, 109.4, 110.9, 121.5], "iao_charge": 1.27, "iao_charge_in_the_clean_stack": 1.27}], "new_bonds_angstrom": {"N7–O243": 1.34, "Al188–O286": 1.85, "Al202–O286": 2.01, "Al223–O286": 1.8}, "broken_bonds_angstrom": {"N7–Al202": 2.99, "Al188–O243": 2.98, "Al223–O243": 3.46}, "largest_move_of_a_host_atom_angstrom": {"within 5 Å": 2.26, "beyond": 0.25}, "hirshfeld_spins": {"O243": 0.44, "N7": 0.26, "O219": 0.08}, "hyperfine_couplings_MHz": [{"atom": "O243", "isotope": "O-17", "isotropic": -52.2, "principal_values": [-225.1, 33.6, 35.0]}, {"atom": "N7", "isotope": "N-14", "isotropic": 8.3, "principal_values": [-8.6, -7.8, 41.4]}, {"atom": "O219", "isotope": "O-17", "isotropic": -8.8, "principal_values": [-37.7, 5.5, 5.8]}, {"atom": "Ga25", "isotope": "Ga-69", "isotropic": -14.0, "principal_values": [-34.7, -33.5, 26.2]}], "localised_orbitals": [{"eV": 1.51, "spin": "down", "filling": 0.0, "share_on_the_near_atoms": 0.72, "largest_shares": {"O243": 0.41, "N7": 0.25, "O219": 0.07}}], "included_correction_for_periodic_images_eV": 0.1, "near_atoms_angstrom": {"O286": [0.57, 0.16, 0.34], "Al223": [-0.55, 1.51, 0.77], "Al188": [0.4, -1.66, 0.59], "O221": [0.6, -1.53, -1.53], "Al173": [0.32, 0.14, -2.26], "O172": [-0.72, 1.56, -1.78], "Al202": [2.45, 0.82, 0.06], "O254": [-1.2, -2.4, 0.08], "O190": [-2.25, 1.49, 0.27], "O265": [1.97, 1.23, -1.61], "O245": [0.27, 2.98, 0.2], "O243": [2.44, 0.13, 1.81], "N2": [0.37, -1.61, 2.61], "Al248": [-1.27, -2.16, -1.84], "N3": [-0.56, 1.49, 2.67], "O263": [-1.29, -0.72, -2.95], "Al192": [-2.54, 1.33, -1.62], "O249": [1.63, -2.97, 0.25], "N7": [2.46, 0.64, 3.04], "O198": [2.98, 2.58, 0.5], "O219": [4.01, 0.06, 0.01], "Ga21": [1.11, 2.08, 3.43], "Al20": [2.02, -1.2, 3.45], "Ga25": [4.42, 1.28, 3.4]}}, "change of HSE06's formation energy in a cell of twice the area, eV": 0.01}, {"charge": "0", "formation_energy_eV": {"HSE06": -0.12, "HISS": -0.42, "r²SCAN": -0.17}, "in_HSE06": {"net_spin_moment_mu_B": 0, "atoms": [{"atom": "O286", "bonds_angstrom": {"Al223": 1.758, "Al188": 1.804, "Al173": 2.049}, "bond_angles_degrees": [109.1, 115.3, 135.5], "iao_charge": -0.89}, {"atom": "N7", "bonds_angstrom": {"O243": 1.464, "Al20": 1.9, "Ga21": 1.957, "Ga25": 1.999}, "bond_angles_degrees": [90.2, 95.1, 111.8, 116.0, 116.3, 124.7], "iao_charge": -0.54, "iao_charge_in_the_clean_stack": -0.92}, {"atom": "Al202", "bonds_angstrom": {"O219": 1.683, "O243": 1.744, "O265": 1.755, "O198": 1.841}, "bond_angles_degrees": [95.4, 101.3, 106.3, 109.8, 114.2, 127.3], "iao_charge": 1.31, "iao_charge_in_the_clean_stack": 1.25}, {"atom": "Al188", "bonds_angstrom": {"O286": 1.804, "O254": 1.823, "O249": 1.864, "N2": 2.039, "O221": 2.135}, "iao_charge": 1.26, "iao_charge_in_the_clean_stack": 1.25}, {"atom": "O243", "bonds_angstrom": {"N7": 1.464, "Al202": 1.744}, "bond_angles_degrees": [122.3], "iao_charge": -0.57, "iao_charge_in_the_clean_stack": -0.87}, {"atom": "Al223", "bonds_angstrom": {"O286": 1.758, "O190": 1.776, "O245": 1.796, "N3": 1.913}, "bond_angles_degrees": [103.5, 106.3, 108.1, 108.8, 113.2, 116.2], "iao_charge": 1.27, "iao_charge_in_the_clean_stack": 1.27}], "new_bonds_angstrom": {"N7–O243": 1.46, "Al173–O286": 2.05, "Al188–O286": 1.8, "Al223–O286": 1.76}, "broken_bonds_angstrom": {"N7–Al202": 2.81, "Al188–O243": 2.84, "Al223–O243": 2.78}, "largest_move_of_a_host_atom_angstrom": {"within 5 Å": 1.7, "beyond": 0.19}, "included_correction_for_periodic_images_eV": -0.01, "near_atoms_angstrom": {"O286": [0.0, 0.0, 0.0], "Al223": [-0.56, 1.48, 0.77], "Al188": [0.32, -1.69, 0.54], "Al173": [0.27, 0.12, -2.03], "O221": [0.61, -1.66, -1.58], "O243": [1.89, 0.45, 1.57], "O172": [-0.75, 1.65, -1.87], "O190": [-2.26, 1.59, 0.26], "O254": [-1.22, -2.51, 0.04], "O265": [2.06, 1.21, -1.47], "Al202": [2.74, 0.93, 0.12], "O245": [0.3, 2.95, 0.19], "N2": [0.35, -1.62, 2.58], "N3": [-0.57, 1.48, 2.68], "Al248": [-1.26, -2.2, -1.85], "O263": [-1.32, -0.71, -2.88], "Al192": [-2.54, 1.37, -1.61], "O249": [1.62, -3.0, 0.26], "N7": [2.44, 0.65, 2.91], "Al20": [2.01, -1.14, 3.37], "O198": [3.09, 2.7, 0.48], "Ga21": [1.14, 2.02, 3.43], "O219": [4.18, 0.05, 0.11], "Ga25": [4.32, 1.24, 3.29]}}, "change of HSE06's formation energy in a cell of twice the area, eV": -0.01, "higher_forms_without_the_electronic_search": {"r²SCAN": [{"eV_higher": 1.3, "net_spin_moment_mu_B": 0, "new_bonds_angstrom": {"Al188–O286": 1.84, "Al248–O286": 1.87, "O254–O286": 1.45}, "broken_bonds_angstrom": {"Al188–O254": 2.85, "Al248–O254": 2.81}}, {"eV_higher": 1.44, "net_spin_moment_mu_B": 0, "new_bonds_angstrom": {"Al188–O286": 2.0, "Al248–O286": 2.06, "O254–O286": 1.51}}, {"eV_higher": 1.57, "net_spin_moment_mu_B": 0, "new_bonds_angstrom": {"Al173–O286": 2.08, "Al223–O286": 1.81, "O243–O286": 1.48}, "broken_bonds_angstrom": {"Al223–O243": 2.57}}, {"eV_higher": 1.8, "net_spin_moment_mu_B": 0, "new_bonds_angstrom": {"Al220–O286": 1.88, "Al248–O286": 1.9, "O254–O286": 1.48}, "broken_bonds_angstrom": {"Al248–O254": 2.99}}]}}, {"charge": "−1", "formation_energy_eV": {"HSE06": 2.42, "HISS": 2.72, "r²SCAN": 1.49}, "in_HSE06": {"net_spin_moment_mu_B": 1, "atoms": [{"atom": "O286", "bonds_angstrom": {"Al248": 1.759, "Al192": 1.839, "Al173": 1.909}, "bond_angles_degrees": [106.9, 107.9, 144.3], "iao_charge": -0.76}, {"atom": "O263", "bonds_angstrom": {"Al252": 1.8, "Al248": 1.911}, "bond_angles_degrees": [142.5], "iao_charge": -0.61, "iao_charge_in_the_clean_stack": -0.89}, {"atom": "Al173", "bonds_angstrom": {"O201": 1.851, "O172": 1.877, "O221": 1.883, "O286": 1.909, "O265": 1.918, "O243": 2.229}, "iao_charge": 1.29, "iao_charge_in_the_clean_stack": 1.31}], "new_bonds_angstrom": {"Al173–O243": 2.23, "Al173–O286": 1.91, "Al192–O286": 1.84, "Al248–O286": 1.76}, "broken_bonds_angstrom": {"Al173–O263": 2.99}, "largest_move_of_a_host_atom_angstrom": {"within 5 Å": 0.86, "beyond": 0.17}, "hirshfeld_spins": {"O263": 0.6, "O286": 0.31}, "hyperfine_couplings_MHz": [{"atom": "O263", "isotope": "O-17", "isotropic": -56.4, "principal_values": [-265.7, 48.0, 48.5]}, {"atom": "O286", "isotope": "O-17", "isotropic": -61.3, "principal_values": [-177.0, -3.6, -3.3]}, {"atom": "Al248", "isotope": "Al-27", "isotropic": -32.8, "principal_values": [-34.3, -32.4, -31.7]}, {"atom": "Al252", "isotope": "Al-27", "isotropic": -25.0, "principal_values": [-26.6, -25.2, -23.2]}], "localised_orbitals": [{"eV": 3.15, "spin": "down", "filling": 0.0, "share_on_the_near_atoms": 0.93, "largest_shares": {"O263": 0.56, "O286": 0.3}}], "included_correction_for_periodic_images_eV": 0.13, "near_atoms_angstrom": {"O243": [0.65, 0.18, 0.41], "Al223": [-0.51, 1.56, 0.74], "Al188": [0.44, -1.71, 0.54], "Al173": [0.51, 0.25, -1.81], "O286": [-1.3, -0.35, -1.64], "O221": [0.76, -1.58, -1.44], "O172": [-0.56, 1.78, -1.64], "O190": [-2.22, 1.43, 0.31], "Al202": [2.5, 0.83, 0.51], "O254": [-1.13, -2.49, 0.11], "O265": [2.13, 1.15, -1.33], "N2": [0.41, -1.6, 2.57], "Al248": [-1.27, -2.1, -1.83], "Al192": [-2.38, 1.13, -1.58], "N3": [-0.55, 1.5, 2.66], "O245": [0.28, 3.11, 0.31], "O201": [0.93, 0.24, -3.62], "O263": [-1.36, -1.3, -3.56], "Al252": [-2.32, -0.16, -4.56]}}, "change of HSE06's formation energy in a cell of twice the area, eV": 0.01, "higher_forms_without_the_electronic_search": {"r²SCAN": [{"eV_higher": 0.24, "net_spin_moment_mu_B": 1, "new_bonds_angstrom": {"Al173–O286": 1.92, "Al178–O263": 1.99, "Al192–O286": 1.87, "Al248–O286": 1.74}, "broken_bonds_angstrom": {"Al173–O263": 3.64, "Al248–O263": 2.52}}, {"eV_higher": 0.43, "net_spin_moment_mu_B": 1, "new_bonds_angstrom": {"Al173–O243": 2.24, "Al178–O263": 1.93, "Al192–O286": 1.78, "Al248–O286": 1.77}, "broken_bonds_angstrom": {"Al173–O263": 3.63}}, {"eV_higher": 0.81, "net_spin_moment_mu_B": 1, "new_bonds_angstrom": {"Al188–O286": 1.94, "Al248–O286": 1.99}}]}}, {"charge": "−2", "formation_energy_eV": {"HSE06": 3.64, "HISS": 4.28, "r²SCAN": 2.17}, "in_HSE06": {"net_spin_moment_mu_B": 0, "atoms": [{"atom": "O286", "bonds_angstrom": {"Al248": 1.725, "Al192": 1.795, "Al173": 1.856}, "bond_angles_degrees": [109.0, 110.7, 139.4], "iao_charge": -0.93}, {"atom": "Al173", "bonds_angstrom": {"O221": 1.845, "O286": 1.856, "O201": 1.868, "O172": 1.877, "O265": 1.936, "O243": 2.254}, "iao_charge": 1.28, "iao_charge_in_the_clean_stack": 1.31}, {"atom": "O263", "bonds_angstrom": {"Al252": 1.843, "Al178": 1.879, "Al248": 1.949}, "bond_angles_degrees": [93.1, 122.9, 138.6], "iao_charge": -0.89, "iao_charge_in_the_clean_stack": -0.89}, {"atom": "O221", "bonds_angstrom": {"Al194": 1.751, "Al173": 1.845, "Al188": 1.97}, "bond_angles_degrees": [102.5, 104.8, 149.8], "iao_charge": -0.89, "iao_charge_in_the_clean_stack": -0.86}, {"atom": "Al248", "bonds_angstrom": {"O286": 1.725, "O193": 1.778, "O281": 1.809, "O263": 1.949, "O254": 2.057}, "iao_charge": 1.29, "iao_charge_in_the_clean_stack": 1.31}], "new_bonds_angstrom": {"Al173–O243": 2.25, "Al173–O286": 1.86, "Al178–O263": 1.88, "Al192–O286": 1.79, "Al248–O286": 1.72}, "broken_bonds_angstrom": {"Al173–O263": 3.54, "O221–Al248": 2.31}, "largest_move_of_a_host_atom_angstrom": {"within 5 Å": 1.46, "beyond": 0.23}, "localised_orbitals": [{"eV": 0.02, "spin": "both", "filling": 1.0, "share_on_the_near_atoms": 0.54, "largest_shares": {"O286": 0.27, "O263": 0.12, "O219": 0.07, "O254": 0.05}}], "included_correction_for_periodic_images_eV": 0.49, "near_atoms_angstrom": {"O243": [0.68, 0.2, 0.44], "Al223": [-0.51, 1.58, 0.7], "Al188": [0.46, -1.69, 0.52], "Al173": [0.49, 0.24, -1.8], "O286": [-1.26, -0.35, -1.64], "O221": [0.85, -1.52, -1.4], "O172": [-0.55, 1.79, -1.58], "O190": [-2.23, 1.43, 0.32], "Al202": [2.49, 0.83, 0.49], "O254": [-1.13, -2.45, 0.16], "O265": [2.13, 1.16, -1.34], "Al192": [-2.36, 1.06, -1.57], "N2": [0.42, -1.59, 2.58], "Al248": [-1.34, -2.07, -1.85], "N3": [-0.55, 1.51, 2.65], "O245": [0.29, 3.13, 0.32], "O201": [0.85, 0.23, -3.63], "Al194": [1.73, -3.0, -1.74], "O193": [-3.02, -2.59, -1.58], "O281": [-0.71, -3.68, -2.36], "O263": [-1.54, -1.88, -3.78], "Al252": [-2.27, -0.38, -4.57], "Al178": [-1.47, -3.73, -4.07]}}, "change of HSE06's formation energy in a cell of twice the area, eV": 0.02, "higher_forms_without_the_electronic_search": {"r²SCAN": [{"eV_higher": 0.92, "net_spin_moment_mu_B": 0, "new_bonds_angstrom": {"Al173–O286": 1.88, "Al192–O286": 1.85, "Al248–O286": 1.82}, "broken_bonds_angstrom": {"N7–Al202": 2.56, "Al173–O265": 2.66}}, {"eV_higher": 1.02, "net_spin_moment_mu_B": 0, "new_bonds_angstrom": {"Al188–O286": 1.99, "Al192–O263": 1.98, "Al192–O286": 1.9, "Al223–O286": 2.03, "Al248–O286": 2.14}, "broken_bonds_angstrom": {"Al173–O263": 2.74, "Al192–O260": 2.92}}]}}], "to_add_to_HSE06's_formation_energies_eV": {"with O from amorphous Al₂O₃ that is in equilibrium with the element Al": 5.0}, "charges_tried_and_not_held": {"r²SCAN": {"+2": "a hole lay in the stack's own filled states, wholly or in part"}}, "agreement_of_the_functionals": {"formation_energies_of_one_sign": "5 of 5"}, "run_times": ["r²SCAN relaxation in our DFT code (285 atoms): 55 s on 16 vCPUs (AMD EPYC).", "search of the defect's forms with the learned potential PET-MAD, 2 runs (286 atoms): 654 to 981 s each on 16 vCPUs (AMD EPYC, Intel Xeon).", "r²SCAN single point with a search for lower states in our DFT code (285 atoms): 111 s on 16 vCPUs (AMD EPYC).", "r²SCAN rough single points on the proposed forms in our DFT code, 8 runs (286 atoms): 136 to 391 s each on 16 vCPUs (AMD EPYC 9755, Intel Xeon 6975P-C, Intel Xeon Platinum 8259CL).", "r²SCAN relaxation in our DFT code, 29 runs (285 to 286 atoms): 11 to 56 s each on one H100.", "relaxations with a learned potential, and not DFT, 9 runs (286 atoms): 9 to 25 s each on one shared H100.", "r²SCAN single point with a search for lower states in our DFT code, 5 runs (286 atoms): 12 to 31 s each on one H100.", "HSE06 relaxation in our DFT code (285 atoms): 322 s on 16 vCPUs (AMD EPYC).", "HSE06 single point with a search for lower states in our DFT code (285 atoms): 36 s on one H200.", "HSE06 relaxation in our DFT code, 12 runs (286 to 571 atoms): 15 to 95 s each on one H100.", "HSE06 single point with a search for lower states in our DFT code, 9 runs (286 atoms): 36 to 150 s each on one H100.", "HISS single point with a search for lower states in our DFT code, 5 runs (286 atoms): 56 to 172 s each on one H100.", "HISS single point with a search for lower states in our DFT code (285 atoms): 59 s on one H200.", "TASK single point with a search for lower states in our DFT code, 5 runs (286 atoms): 13 to 29 s each on one H100.", "TASK single point with a search for lower states in our DFT code (285 atoms): 141 s on 16 vCPUs (AMD EPYC).", "HSE06 relaxation in our DFT code (570 atoms): 31 s on one H200."]}